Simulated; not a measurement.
{"material": "amorphous Ge₄₂P₈Se₃₁Te₁₉", "family": "selector and phase-change alloys", "design": {"base": "Ge", "second": "Se", "second_percent": 31, "third": "P", "third_percent": 8, "fourth": "Te", "fourth_percent": 19}, "nominal_atomic_percent": {"Ge": 42.0, "P": 8.0, "Se": 31.0, "Te": 19.0}, "method": "One cell of this glass, which learned potentials quenched from the melt and DFT then relaxed. One cell's values scatter about the glass's. The melts were cooled under a load, which was chosen to bring six trial glasses near their measured densities. So fast a quench leaves more disorder than a real glass has, and the composition may really crystallise or unmix. VASP then calculated the cells in r²SCAN+rVV10 at one k-point, without spin. A cell counts as relaxed if no force is over 0.15 eV/Å. A learned potential proposes how the ions follow a strain or a field, and directions in which it slides are pinned. That can leave one cell's modulus a fifth too high. The moduli are Voigt's averages, an upper bound. Neighbours are counted within 0.4 Å of the sum of their covalent radii but not across four-membered rings, and their means are over the atoms. The mean bond length averages each kind of bond's median. The formation energy is from the elements' crystals and molecules, whose runs had their own cutoff and k-meshes, with no correction. The electrons' responses are plain r²SCAN's. The spectrum is of independent electrons on a finer mesh, with the empty bands raised by HSE06's shift. Tauc's line is fitted where α is 100,000 to 400,000 per cm. The index is at 1550 nm, from that spectrum alone. The index leaves out the defects' absorption, below the Tauc gap or under 0.25 eV in r²SCAN. A nearly gapless cell's index can be a fifth from the others'.", "check_against_measurements": {"summary": "Against measurements on chalcogenide films and glasses, this method's mean error, and its root-mean-square error in a change, were: density 3% low and 4% (32 cases, and 1 with no value); Young's modulus 14% low and 20% (32 cases); index 7% high and 11% (18 cases); dielectric constant κ 4% high and 24% (8 cases, and 2 with no value); Tauc gap 22% low and 29% (27 cases). Over amorphous materials of all sorts, they were 1% high and 2% for 50 bond lengths, and 1% high and 13% for 53 coordination numbers. Between like materials the Tauc gap did no better than predicting no change. There were too few cases to judge dielectric constant κ. No formation energy or thermal conductivity was compared.", "properties": {"density": {"bar": "met", "least_change_taken_as_resolved": "10%"}, "Young's modulus": {"bar": "missed, with an error in a change of 20%, against a bar of 13% and 44% for predicting no change", "least_change_taken_as_resolved": "22%"}, "refractive index": {"bar": "missed, with an error in a change of 11%, against a bar of 3.5% and 22% for predicting no change", "least_change_taken_as_resolved": "13%"}, "mean bond length": {"bar": "missed, with an error in a change of 2.7% among films, against a bar of 2% and 22% for predicting no change", "least_change_taken_as_resolved": "4%"}, "mean coordination number": {"bar": "missed, with an error in a change of 13% (15% among films), against a bar of 10% and 69% for predicting no change", "least_change_taken_as_resolved": "17%"}}, "failed": {"Tauc gap, between like materials": "an error in a change of 29%, against a bar of 9% and 24% for predicting no change"}}, "atoms_in_the_cell": {"Ge": 42, "P": 8, "Se": 31, "Te": 19}, "density_g_per_cm3": 4.77, "youngs_modulus_gpa": 25.085, "mean_coordination": 2.92, "mean_bond_length_angstrom": 2.536, "formation_energy_ev_per_atom": -0.028, "static_dielectric_constant": 20.101, "refractive_index": 3.737, "tauc_gap_ev": 0.767, "bulk_modulus_gpa": 18.317, "shear_modulus_gpa": 9.863, "electronic_dielectric_constant": 11.512, "hse06_gap_between_levels_at_gamma_ev": 0.851, "failures": [], "structure_from_the_learned_potential": {"cubic_cell_side_angstrom": 14.114, "positions_angstrom": {"Ge": [[7.116, 6.792, 13.734], [1.43, 1.621, 0.563], [13.203, 11.147, 12.841], [5.044, 9.074, 5.091], [2.933, 12.384, 8.704], [5.731, 9.919, 13.62], [12.028, 3.109, 13.355], [9.991, 5.638, 7.205], [4.767, 2.528, 1.3], [0.557, 5.154, 6.778], [8.047, 12.271, 6.096], [2.406, 5.879, 10.584], [13.178, 5.146, 9.634], [7.439, 0.229, 2.768], [1.54, 8.04, 4.888], [8.693, 9.588, 8.881], [12.054, 8.484, 6.228], [5.025, 7.597, 10.764], [2.027, 4.182, 4.823], [10.084, 9.63, 0.529], [13.632, 0.032, 4.759], [12.289, 2.394, 7.004], [8.143, 11.676, 11.709], [7.692, 6.574, 6.529], [1.516, 11.339, 4.317], [6.066, 0.843, 9.179], [9.353, 7.46, 3.29], [4.511, 12.693, 6.144], [10.319, 2.4, 10.347], [13.259, 7.068, 12.992], [9.775, 14.08, 5.49], [2.496, 7.699, 0.725], [11.319, 13.518, 14.077], [7.561, 2.671, 7.785], [4.048, 13.367, 11.944], [3.044, 11.03, 2.242], [13.672, 9.707, 1.766], [11.951, 11.849, 3.349], [1.845, 10.27, 11.135], [7.287, 4.34, 2.898], [4.628, 0.934, 5.009], [4.482, 5.804, 7.849]], "P": [[1.585, 10.096, 0.65], [12.447, 4.663, 7.369], [13.576, 10.104, 4.07], [12.079, 11.071, 0.759], [12.692, 2.791, 10.181], [9.93, 1.821, 7.016], [6.863, 9.688, 11.499], [1.336, 11.608, 13.202]], "Se": [[3.736, 0.854, 2.723], [9.903, 0.598, 3.234], [6.387, 4.507, 6.505], [4.538, 5.171, 11.257], [3.848, 8.853, 2.752], [4.183, 11.232, 10.566], [0.744, 11.885, 9.583], [6.427, 12.785, 7.877], [0.226, 7.568, 7.052], [8.47, 8.19, 11.981], [9.363, 10.392, 6.594], [1.261, 5.915, 12.722], [9.832, 11.455, 10.12], [12.147, 12.961, 11.838], [6.879, 1.664, 4.747], [9.844, 0.519, 8.889], [3.503, 2.171, 13.452], [11.897, 12.908, 5.941], [7.148, 7.226, 4.248], [13.426, 1.225, 8.74], [2.673, 9.974, 6.004], [10.084, 1.821, 12.682], [13.743, 13.484, 2.549], [2.846, 7.88, 9.436], [1.446, 13.266, 5.782], [1.457, 4.305, 9.017], [13.379, 2.36, 4.906], [6.94, 8.731, 1.112], [9.867, 9.747, 3.026], [3.878, 8.548, 12.953], [13.079, 7.419, 1.261]], "Te": [[12.856, 9.01, 11.343], [4.914, 12.127, 0.641], [6.016, 8.114, 7.909], [3.4, 0.825, 9.662], [7.32, 2.278, 0.895], [0.728, 3.969, 1.641], [6.316, 11.568, 4.252], [9.135, 5.825, 1.241], [10.792, 7.717, 8.689], [11.31, 5.424, 12.307], [3.241, 2.536, 6.54], [6.817, 14.018, 11.629], [3.641, 6.338, 5.339], [0.001, 1.999, 12.285], [4.77, 5.001, 1.986], [11.223, 6.296, 4.714], [12.251, 3.071, 1.804], [8.539, 4.215, 9.796], [8.865, 12.112, 0.093]]}}, "structure_relaxed_by_dft": {"cubic_cell_side_angstrom": 14.169, "positions_angstrom": {"Ge": [[7.056, 6.766, 13.847], [1.796, 0.756, 0.907], [13.246, 11.424, 12.977], [5.214, 9.181, 5.02], [3.014, 12.754, 8.748], [5.771, 9.94, 13.67], [11.911, 3.484, 13.452], [10.08, 5.699, 7.199], [4.805, 2.442, 1.394], [0.513, 5.117, 6.777], [8.094, 12.299, 6.206], [2.329, 5.904, 10.592], [13.204, 5.108, 9.712], [7.409, 0.154, 2.859], [1.523, 7.99, 4.81], [8.803, 9.67, 9.006], [12.095, 8.479, 6.215], [5.135, 7.412, 10.863], [2.064, 4.263, 4.826], [10.191, 9.533, 0.466], [13.575, 0.013, 4.682], [12.309, 2.37, 7.074], [8.264, 11.695, 11.854], [7.804, 6.845, 6.518], [1.575, 11.305, 4.191], [6.378, 0.824, 9.332], [9.406, 7.395, 3.27], [4.445, 12.567, 6.458], [10.364, 2.374, 10.434], [13.13, 7.3, 12.94], [9.846, 14.054, 5.593], [2.581, 7.656, 0.536], [11.203, 14.011, 14.122], [7.616, 2.788, 7.695], [4.057, 13.383, 11.973], [3.022, 10.815, 2.121], [13.757, 9.588, 1.66], [11.976, 11.842, 3.167], [1.751, 10.415, 10.981], [7.309, 4.257, 3.027], [4.504, 0.801, 5.24], [4.572, 6.12, 7.991]], "P": [[1.574, 9.988, 0.478], [12.467, 4.645, 7.464], [13.703, 10.149, 3.929], [12.152, 10.972, 0.799], [12.735, 2.778, 10.289], [9.956, 1.779, 7.076], [6.91, 9.788, 11.566], [1.377, 11.623, 13.226]], "Se": [[3.783, 0.704, 2.779], [9.85, 0.638, 3.383], [6.61, 4.656, 6.458], [4.312, 5.104, 11.528], [3.735, 8.633, 2.699], [4.138, 11.308, 10.433], [0.794, 12.196, 9.448], [6.454, 12.736, 8.02], [0.192, 7.548, 7.03], [8.337, 8.101, 11.984], [9.476, 10.462, 6.728], [1.111, 6.236, 12.661], [9.941, 11.588, 10.233], [12.39, 13.404, 12.067], [6.712, 1.636, 4.771], [9.894, 0.491, 8.985], [3.52, 1.97, 13.627], [12.012, 12.953, 6.038], [7.18, 7.221, 4.177], [13.447, 1.203, 8.862], [2.651, 9.969, 5.9], [10.054, 1.954, 12.833], [13.513, 13.68, 2.41], [2.964, 7.832, 9.397], [1.5, 13.354, 5.445], [1.436, 4.277, 9.071], [13.45, 2.338, 4.996], [6.927, 8.733, 1.135], [10.014, 9.646, 2.979], [3.908, 8.686, 12.8], [13.131, 7.301, 1.194]], "Te": [[12.52, 9.359, 11.472], [4.874, 12.113, 0.715], [5.999, 8.469, 7.729], [3.682, 1.022, 9.832], [7.346, 2.303, 0.947], [0.905, 3.341, 1.236], [6.577, 11.61, 4.21], [9.123, 5.746, 1.246], [10.937, 7.785, 8.714], [11.129, 5.677, 12.23], [3.179, 2.601, 6.61], [6.846, 13.956, 11.882], [3.65, 6.389, 5.457], [14.143, 2.597, 12.444], [4.72, 4.845, 2.244], [11.291, 6.262, 4.688], [12.337, 3.403, 1.817], [8.662, 4.213, 9.788], [9.026, 12.092, 0.157]]}}, "run_times": ["melt and quench on a learned NEP in LAMMPS, and an anneal on PET-MAD-S 1.6, 6 runs (100 atoms): 801 to 1,204 s each on 4 vCPUs (AMD EPYC, Intel Xeon).", "r²SCAN+rVV10 relaxation in VASP, 6 runs (100 atoms): 585 to 1,560 s each on 16 vCPUs (AMD EPYC, Intel Xeon).", "r²SCAN response to a field in VASP, 4 runs (100 atoms): 2,159 to 3,506 s each on 16 vCPUs (AMD EPYC).", "r²SCAN+rVV10 force constants in VASP, 4 runs (100 atoms): 469 to 1,951 s each on 16 vCPUs (AMD EPYC, Intel Xeon).", "r²SCAN+rVV10 elastic constants in VASP, 6 runs (100 atoms): 860 to 1,303 s each on 16 vCPUs (AMD EPYC, Intel Xeon).", "HSE06 levels in VASP, 4 runs (100 atoms): 150 to 313 s each on 16 vCPUs (AMD EPYC, Intel Xeon).", "r²SCAN optical spectrum in VASP, 4 runs (100 atoms): 350 to 561 s each on 16 vCPUs (AMD EPYC, Intel Xeon)."]}